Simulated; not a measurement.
{"formula": "CaCd2F6", "space_group": "P4_2/mnm", "property": "refractive index and optical absorption", "method": {"name": "r²SCAN by independent particles, moved to HSE06's gap, without excitons, local fields, phonons or spin–orbit coupling", "program": "dft", "known_error": "In our tests on 54 crystals with direct gaps over 1.2 eV, it missed the refractive index measured below the gap by 3% on average, while Abbe numbers were about a quarter too high, and absorption near the edge was often only half the measured."}, "notes": ["The onsets rest on HSE06's gap, which is too narrow in such halides, and leave out excitons, which lower a real edge and so take back part of that error. In our tests on five, that gap lay from 1.5 eV under the measured edge of absorption to 0.3 above it.", "Coordinates of k are in the reciprocal axes of the conventional cell.", "The remaining notes are on the crystal's structure and ground state.", "The gap of a halide in r²SCAN is typically 25 to 35% too narrow, by our tests."], "structure": {"cell": {"a": 5.125, "c": 10.593}, "sites": [["Ca", "2a", 0, 0, 0], ["Cd", "4e", 0, 0, 0.3332], ["F", "4f", 0.3086, 0.3086, 0], ["F", "8j", 0.3058, 0.3058, 0.3324]], "relaxed_in": "r²SCAN", "starting_structure": "a calculated one from the Alexandria database"}, "values": {"refractive_index_at_long_wavelengths": 1.48, "electronic_permittivity": 2.19, "refractive_index_at_589_nm": 1.49, "refractive_index_at_589_nm_by_polarisation": {"across c": 1.48, "along c": 1.51}, "birefringence_at_long_wavelengths": 0.026, "birefringence_at_589_nm": 0.027, "abbe_number": 74, "onset_of_direct_absorption_at_1_per_μm_eV": 6.8, "onset_above_band_gap_eV": 0.83, "onset_of_direct_absorption_at_10_per_μm_eV": 7.34, "direct_absorption_at_589_nm_per_μm": 0, "efficiency_of_an_ideal_solar_cell_0.5_μm_thick_by_direct_absorption_percent": 0.0}, "ground_state": {"method": "r²SCAN", "program": "dft", "energy_above_hull_meV_per_atom": 60, "magnetic_order": "none"}, "notes_on_the_results": {"notes": ["Every transition is moved up by 1.41 eV, which makes the least direct gap 6.28 eV, as in HSE06. The band gap in HSE06 is 5.97 eV, and without phonons nothing is absorbed between the two.", "The transition across r²SCAN's least direct gap, at a point near k = (0.04, 0.04, 0), is forbidden or nearly so: its Kane energy 2|p|²/m is under 0.01 eV. The first transition at that point whose mean Kane energy is 1 eV or more lies 0.80 eV higher.", "Direct absorption that is under 1 per μm, but can still matter in a thick piece, begins at the least direct gap of 6.28 eV.", "The polarisations' onsets lie close together: their spread, from where one reaches 1 per μm to where all do, is 0.02 eV.", "Up to 13 eV, the mean ε₂, smoothed by 0.1 eV, has peaks of 1.3 at 9.8 eV and 2.0 at 12.2 eV."]}, "run_times": {"this_property": ["HSE06 single point with band energies (18 atoms, 18 k-points, bands at 6 k-points): 8 s on 16 vCPUs (AMD EPYC).", "r²SCAN single point with independent-particle optics (18 atoms, 64 k-points, 160 bands, k·p interpolation between the k-points): 77 s on 4 vCPUs (Intel Xeon).", "r²SCAN single point with independent-particle optics (18 atoms, 64 k-points, 1 k-point for the optics, 46 empty bands): 21 s on 4 vCPUs (Intel Xeon).", "Together these used 8.7 vCPU-minutes."]}}